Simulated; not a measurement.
{"formula": "Ti4Ni2O", "space_group": "Fd-3m", "property": "relaxed structure and ground state", "method": {"name": "PBEsol", "program": "dft", "in_general": "The crystal is relaxed with density functional theory in a plane-wave PAW code, using PBEsol, a GGA functional, with spin. DFT starts from a learned potential's guess (PET-MAD or PET-OMat) where that lies near the starting structure, and from the starting structure too where the guess goes far. A few collinear magnetic orders are tried wherever a moment survives, and the relaxation keeps the starting symmetry unless such an order lowers it. All this is at 0 K, for perfectly ordered crystals, without zero-point energy, spin–orbit coupling, a Hubbard U or long-range dispersion forces."}, "structure": {"origin_choice": 2, "cell": {"a": 11.182}, "sites": [["Ti", "16c", 0, 0, 0], ["Ti", "48f", 0.4423, 0.125, 0.125], ["Ni", "32e", 0.2113, 0.2113, 0.2113], ["O", "16d", 0.5, 0.5, 0.5]], "relaxed_in": "PBEsol", "starting_structure": "a measured one from the Crystallography Open Database", "before_relaxation": {"space_group": "Fd-3m", "origin_choice": 2, "cell": {"a": 11.328}, "sites": [["Ti", "16c", 0, 0, 0], ["Ti", "48f", 0.437, 0.125, 0.125], ["Ni", "32e", 0.209, 0.209, 0.209], ["O", "16d", 0.5, 0.5, 0.5]]}}, "values": {"volume_Å3_per_atom": 12.48, "density_g_per_cm3": 6.17, "formation_energy_eV_per_atom": -1.123, "band_gap_eV": 0.0, "magnetic_order": "antiferromagnetic", "net_spin_moment_μB_per_formula_unit": 0.0, "largest_atomic_spin_moment_μB": 0.12}, "measured": ["Measured at an unlisted temperature: a = 11.328 Å (Transactions of the Metallurgical Society of AIME 227, 674, 1963; COD 1527849). The relaxed volume is 3.8% smaller. In the measured cell, the relaxed fractional coordinates put every atom within 0.06 Å of its measured place."], "notes_on_the_results": {"notes": ["Relaxed Ti₄Ni₂O: space group Fd-3m, 28 atoms in the primitive cell, 12.48 Å³ per atom, 6.17 g/cm³", "Neighbours: Ti1 has 6 Ni at 2.44 Å and 6 Ti at 2.92 Å [icosahedron]. Ti2 has 2 O at 2.08 Å (144° apart), 4 Ni (2 at 2.60 and 2 at 2.92 Å) and 10 Ti (4 at 2.89, 2 at 2.92 and 4 at 2.99 Å). Ni has 9 Ti (3 at 2.44, 3 at 2.60 and 3 at 2.92 Å) and 3 Ni at 2.73 Å. O has 6 Ti at 2.08 Å [OTi₆ octahedron].", "Formation energy: −1.123 eV per atom, from ω-Ti (space group P6/mmm; PBEsol puts this form 14 meV per atom lower than hcp Ti), ferromagnetic fcc Ni (space group Fm-3m) and O₂ molecules.", "Magnetism: undecided, since the lowest states are too close to rank with confidence. One has a net moment of 0.4 μB per formula unit, and the results here are for another, which is antiferromagnetic, with no net moment. Spins are parallel out to 2.89 Å, and opposed in all of the Ni–Ti2 pairs at 2.92 Å and in all of the Ti2–Ti2 pairs at 2.99 Å. The pairs that O bridges at over 140° are Ti–O–Ti at 4.16 Å (180°), all opposed. The moments within atomic spheres, whose radii are about 0.4 of each atom's shortest bond and so grow with it, are Ti2 ±0.12, Ni ±0.06 μB. DFT often gives a metal weak moments that the real one lacks, so these may not be real.", "This is the lowest state found from ten collinear starts. On the structure relaxed from parallel spins, rougher runs with fewer k-points give the states these energies in meV per magnetic atom: this order, −1.0; parallel, 0; no moments, 0.0. The list has only the lowest of the opposed orders. With the full k-points, and relaxed only where that promised a gain, this state lies 0.9 meV per magnetic atom below parallel spins. This order promised next to none, so its structure is the one to which the parallel start relaxed. The atoms that count as magnetic here are 3/4 of the Ti and all of the Ni.", "Band gap (PBEsol): none, so it is a metal. The density of states at the Fermi level, averaged over about 0.1 eV, is 1.11 per eV per atom."]}, "run_times": {"this_calculation": ["PBEsol single point, 12 runs (28 atoms): from 19 s (5×5×5 k-mesh, light settings) to 3.9 min (7×7×7 k-mesh, spin-polarised) on 4 vCPUs (Intel Xeon), summing to 11 min.", "PBEsol single point, 3 runs (spin-polarised): from 14 s (28 atoms, 7×7×7 k-mesh) to 50 s (28 atoms, 5×5×5 k-mesh, light settings) on 16 vCPUs (AMD EPYC), summing to 87 s.", "PBEsol relaxation, 2 runs (28 atoms, 5×5×5 k-mesh, spin-polarised, 4 steps): 19 to 21 s each on 16 vCPUs.", "PBEsol single point with band energies (28 atoms, 7×7×7 k-mesh, bands at 47 k-points, spin-polarised): 2.6 min on 4 vCPUs (Intel Xeon).", "Together these used 90 vCPU-minutes."]}}